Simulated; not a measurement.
{"material": "amorphous B₀.₆Mg₀.₄O₁.₃ on 4H-SiC", "family": "amorphous insulators on GaN and silicon carbide", "design": {"channel": "4H-SiC", "host": "B", "guest": "Mg", "share": 0.4, "nitrogen": 0}, "what": "one periodic stack of amorphous B₀.₆Mg₀.₄O₁.₃ and 4H-SiC(0001), with two interfaces", "formula": "Mg21B32C120H24O81Si120", "method": "Quenched from the melt with the learned potential PET-MAD, and partly relaxed in r²SCAN with the channel's inner planes held. The barriers use this stack's line-up, HSE06 edges for the channel, and dielectric-dependent PBE0 edges for the vibrating glass. The channel is two mirrored halves, whose backs are capped with hydrogen and face each other across a gap.", "check_against_measurements": {"summary": "Barriers for holes were compared with 18 photoemission values from three groups, mostly of simple oxides on GaN. A change of insulator within one group's values was 0.63 eV off, against 1.03 eV for predicting no change, but among the metal oxides alone it was hardly better than predicting no change. Barriers for electrons failed the same check (1.6 eV off, no better than no change), and oxynitrides, the interface's own dipole and the other properties are unchecked.", "properties": {"barrier for holes": {"bar": "missed, with an error in a change of 0.63 eV, where 0.5 was allowed and predicting no change gives 1.03", "least_change_taken_as_resolved": "0.65 eV"}}, "failed": {"barrier for electrons": "an error in a change of 1.63 eV, against a bar of 0.50 and 1.60 for predicting no change"}}, "known_limit": "Against 12 measured cases on GaN and SiC, ten of this method's conduction edges were within about 0.8 eV, as often high as low. MgO's was about 3 eV too low, and that of an oxide of Al and Ti 1.5 eV too high. So a change in the barrier for electrons between insulators was no better than predicting none.", "caveats": ["By our own rule, a cell is partly crystallised if its cations' strongest Bragg peak is over half a perfect crystal's. Glassy ones have 0.15 to 0.4 of it, and some lie between.", "The hybrid's gaps of these glasses can miss those of real films by about 2 eV either way. Silica's is 9.9 eV against a measured 8.9 (Afanas'ev and Stesmans, 2000), and MgO's barriers on GaN are 2.3 eV for holes and 0.1 for electrons, against a measured 1.2 and 2.8 (Supardan and colleagues, 2019)."], "quench_ps": 14.4, "partly_crystallised": false, "strongest_bragg_peak_of_the_cations": 0.191, "barriers_ev": {"electrons": 2.216, "holes": 3.018}, "r2scan_gap_at_one_k_point_ev": 2.775, "largest_force_left_ev_angstrom": 0.268, "structure_from_learned_potential": {"lattice_angstrom": [[9.228, 5.328, 0.0], [-9.228, 5.328, 0.0], [0.0, 0.0, 47.084]], "sites_fractional": [["Si", 0.0007, 0.5037, 0.5844], ["Si", 0.1585, 0.8344, 0.5824], ["Si", 0.9995, 0.0008, 0.5792], ["Si", 0.1669, 0.3377, 0.5817], ["Si", 0.3421, 0.6744, 0.5832], ["Si", 0.3333, 0.1663, 0.5802], ["Si", 0.4997, 0.4999, 0.5832], ["Si", 0.6641, 0.8372, 0.5821], ["Si", 0.4964, 0.0068, 0.5821], ["Si", 0.6691, 0.3384, 0.584], ["Si", 0.8351, 0.6735, 0.5801], ["Si", 0.8353, 0.1698, 0.5844], ["C", 0.1695, 0.6706, 0.5711], ["C", 0.3281, 0.9982, 0.5681], ["C", 0.1676, 0.1697, 0.5684], ["C", 0.3357, 0.5049, 0.5693], ["C", 0.5012, 0.8411, 0.5688], ["C", 0.5002, 0.3343, 0.5691], ["C", 0.6647, 0.6693, 0.5692], ["C", 0.832, 0.0023, 0.5691], ["C", 0.6675, 0.1699, 0.5701], ["C", 0.8354, 0.5047, 0.5693], ["C", 0.9997, 0.8358, 0.5663], ["C", 0.9989, 0.3371, 0.5693], ["Si", 0.1671, 0.6671, 0.5295], ["Si", 0.3321, 0.999, 0.5282], ["Si", 0.1671, 0.1674, 0.5282], ["Si", 0.3339, 0.5011, 0.529], ["Si", 0.5002, 0.8349, 0.5286], ["Si", 0.5004, 0.3338, 0.5288], ["Si", 0.6659, 0.6669, 0.5287], ["Si", 0.8324, 0.0004, 0.5287], ["Si", 0.6672, 0.1674, 0.5294], ["Si", 0.8338, 0.5002, 0.529], ["Si", 0.0002, 0.8334, 0.5274], ["Si", 0.9992, 0.3342, 0.5292], ["C", 0.1667, 0.5, 0.5153], ["C", 0.3333, 0.8333, 0.5153], ["C", 0.1667, 1.0, 0.5153], ["C", 0.3333, 0.3333, 0.5153], ["C", 0.5, 0.6667, 0.5153], ["C", 0.5, 0.1667, 0.5153], ["C", 0.6667, 0.5, 0.5153], ["C", 0.8333, 0.8333, 0.5153], ["C", 0.6667, 1.0, 0.5153], ["C", 0.8333, 0.3333, 0.5153], ["C", 0.0, 0.6667, 0.5153], ["C", 0.0, 0.1667, 0.5153], ["Si", 0.1667, 0.5, 0.4751], ["Si", 0.3333, 0.8333, 0.4751], ["Si", 0.1667, 1.0, 0.4751], ["Si", 0.3333, 0.3333, 0.4751], ["Si", 0.5, 0.6667, 0.4751], ["Si", 0.5, 0.1667, 0.4751], ["Si", 0.6667, 0.5, 0.4751], ["Si", 0.8333, 0.8333, 0.4751], ["Si", 0.6667, 1.0, 0.4751], ["Si", 0.8333, 0.3333, 0.4751], ["Si", 0.0, 0.6667, 0.4751], ["Si", 0.0, 0.1667, 0.4751], ["C", 0.1667, 0.6667, 0.4617], ["C", 0.3333, 0.0, 0.4617], ["C", 0.1667, 0.1667, 0.4617], ["C", 0.3333, 0.5, 0.4617], ["C", 0.5, 0.8333, 0.4617], ["C", 0.5, 0.3333, 0.4617], ["C", 0.6667, 0.6667, 0.4617], ["C", 0.8333, 0.0, 0.4617], ["C", 0.6667, 0.1667, 0.4617], ["C", 0.8333, 0.5, 0.4617], ["C", 0.0, 0.8333, 0.4617], ["C", 0.0, 0.3333, 0.4617], ["Si", 0.1667, 0.6667, 0.4216], ["Si", 0.3333, 0.0, 0.4216], ["Si", 0.1667, 0.1667, 0.4216], ["Si", 0.3333, 0.5, 0.4216], ["Si", 0.5, 0.8333, 0.4216], ["Si", 0.5, 0.3333, 0.4216], ["Si", 0.6667, 0.6667, 0.4216], ["Si", 0.8333, 0.0, 0.4216], ["Si", 0.6667, 0.1667, 0.4216], ["Si", 0.8333, 0.5, 0.4216], ["Si", 0.0, 0.8333, 0.4216], ["Si", 0.0, 0.3333, 0.4216], ["C", 1.0, 0.5, 0.4083], ["C", 0.1667, 0.8333, 0.4083], ["C", 0.0, 0.0, 0.4083], ["C", 0.1667, 0.3333, 0.4083], ["C", 0.3333, 0.6667, 0.4083], ["C", 0.3333, 0.1667, 0.4083], ["C", 0.5, 0.5, 0.4083], ["C", 0.6667, 0.8333, 0.4083], ["C", 0.5, 1.0, 0.4083], ["C", 0.6667, 0.3333, 0.4083], ["C", 0.8333, 0.6667, 0.4083], ["C", 0.8333, 0.1667, 0.4083], ["Si", 1.0, 0.5, 0.3681], ["Si", 0.1667, 0.8333, 0.3681], ["Si", 0.0, 0.0, 0.3681], ["Si", 0.1667, 0.3333, 0.3681], ["Si", 0.3333, 0.6667, 0.3681], ["Si", 0.3333, 0.1667, 0.3681], ["Si", 0.5, 0.5, 0.3681], ["Si", 0.6667, 0.8333, 0.3681], ["Si", 0.5, 1.0, 0.3681], ["Si", 0.6667, 0.3333, 0.3681], ["Si", 0.8333, 0.6667, 0.3681], ["Si", 0.8333, 0.1667, 0.3681], ["C", 0.1667, 0.6667, 0.3547], ["C", 0.3333, 0.0, 0.3547], ["C", 0.1667, 0.1667, 0.3547], ["C", 0.3333, 0.5, 0.3547], ["C", 0.5, 0.8333, 0.3547], ["C", 0.5, 0.3333, 0.3547], ["C", 0.6667, 0.6667, 0.3547], ["C", 0.8333, 0.0, 0.3547], ["C", 0.6667, 0.1667, 0.3547], ["C", 0.8333, 0.5, 0.3547], ["C", 0.0, 0.8333, 0.3547], ["C", 0.0, 0.3333, 0.3547], ["H", 0.1667, 0.6667, 0.332], ["H", 0.3333, 0.0, 0.332], ["H", 0.1667, 0.1667, 0.332], ["H", 0.3333, 0.5, 0.332], ["H", 0.5, 0.8333, 0.332], ["H", 0.5, 0.3333, 0.332], ["H", 0.6667, 0.6667, 0.332], ["H", 0.8333, 0.0, 0.332], ["H", 0.6667, 0.1667, 0.332], ["H", 0.8333, 0.5, 0.332], ["H", 0.0, 0.8333, 0.332], ["H", 0.0, 0.3333, 0.332], ["Si", 0.0041, 0.4993, 0.0005], ["Si", 0.1726, 0.8379, 0.0007], ["Si", 0.9964, 0.9962, 0.0004], ["Si", 0.1626, 0.3345, 0.0005], ["Si", 0.3352, 0.6667, 0.0021], ["Si", 0.3337, 0.1622, 0.9993], ["Si", 0.4979, 0.5071, 0.998], ["Si", 0.6655, 0.839, 0.999], ["Si", 0.494, 0.9971, 0.0014], ["Si", 0.6717, 0.3285, 0.9972], ["Si", 0.8369, 0.6736, 0.9989], ["Si", 0.8307, 0.1659, 0.0022], ["C", 0.1676, 0.6678, 0.0133], ["C", 0.3331, 0.0015, 0.0157], ["C", 0.1662, 0.1669, 0.0115], ["C", 0.3314, 0.498, 0.014], ["C", 0.4993, 0.8338, 0.0143], ["C", 0.5034, 0.3367, 0.0094], ["C", 0.6672, 0.6697, 0.012], ["C", 0.8338, 0.0012, 0.014], ["C", 0.6637, 0.1646, 0.0139], ["C", 0.8346, 0.5015, 0.0107], ["C", 0.003, 0.8342, 0.0136], ["C", 0.9977, 0.3324, 0.0147], ["Si", 0.1668, 0.6671, 0.0536], ["Si", 0.3331, 0.0003, 0.0544], ["Si", 0.1666, 0.1665, 0.0529], ["Si", 0.3333, 0.4995, 0.0538], ["Si", 0.5002, 0.8336, 0.0539], ["Si", 0.5012, 0.3343, 0.0521], ["Si", 0.6666, 0.6672, 0.0527], ["Si", 0.8332, 0.9999, 0.0537], ["Si", 0.6657, 0.1665, 0.0537], ["Si", 0.833, 0.5002, 0.0525], ["Si", 0.0005, 0.8335, 0.0535], ["Si", 0.9997, 0.3332, 0.0542], ["C", 0.1667, 0.5, 0.0667], ["C", 0.3333, 0.8333, 0.0667], ["C", 0.1667, 1.0, 0.0667], ["C", 0.3333, 0.3333, 0.0667], ["C", 0.5, 0.6667, 0.0667], ["C", 0.5, 0.1667, 0.0667], ["C", 0.6667, 0.5, 0.0667], ["C", 0.8333, 0.8333, 0.0667], ["C", 0.6667, 1.0, 0.0667], ["C", 0.8333, 0.3333, 0.0667], ["C", 0.0, 0.6667, 0.0667], ["C", 0.0, 0.1667, 0.0667], ["Si", 0.1667, 0.5, 0.107], ["Si", 0.3333, 0.8333, 0.107], ["Si", 0.1667, 1.0, 0.107], ["Si", 0.3333, 0.3333, 0.107], ["Si", 0.5, 0.6667, 0.107], ["Si", 0.5, 0.1667, 0.107], ["Si", 0.6667, 0.5, 0.107], ["Si", 0.8333, 0.8333, 0.107], ["Si", 0.6667, 1.0, 0.107], ["Si", 0.8333, 0.3333, 0.107], ["Si", 0.0, 0.6667, 0.107], ["Si", 0.0, 0.1667, 0.107], ["C", 0.1667, 0.6667, 0.1203], ["C", 0.3333, 0.0, 0.1203], ["C", 0.1667, 0.1667, 0.1203], ["C", 0.3333, 0.5, 0.1203], ["C", 0.5, 0.8333, 0.1203], ["C", 0.5, 0.3333, 0.1203], ["C", 0.6667, 0.6667, 0.1203], ["C", 0.8333, 0.0, 0.1203], ["C", 0.6667, 0.1667, 0.1203], ["C", 0.8333, 0.5, 0.1203], ["C", 0.0, 0.8333, 0.1203], ["C", 0.0, 0.3333, 0.1203], ["Si", 0.1667, 0.6667, 0.1604], ["Si", 0.3333, 0.0, 0.1604], ["Si", 0.1667, 0.1667, 0.1604], ["Si", 0.3333, 0.5, 0.1604], ["Si", 0.5, 0.8333, 0.1604], ["Si", 0.5, 0.3333, 0.1604], ["Si", 0.6667, 0.6667, 0.1604], ["Si", 0.8333, 0.0, 0.1604], ["Si", 0.6667, 0.1667, 0.1604], ["Si", 0.8333, 0.5, 0.1604], ["Si", 0.0, 0.8333, 0.1604], ["Si", 0.0, 0.3333, 0.1604], ["C", 1.0, 0.5, 0.1737], ["C", 0.1667, 0.8333, 0.1737], ["C", 0.0, 0.0, 0.1737], ["C", 0.1667, 0.3333, 0.1737], ["C", 0.3333, 0.6667, 0.1737], ["C", 0.3333, 0.1667, 0.1737], ["C", 0.5, 0.5, 0.1737], ["C", 0.6667, 0.8333, 0.1737], ["C", 0.5, 1.0, 0.1737], ["C", 0.6667, 0.3333, 0.1737], ["C", 0.8333, 0.6667, 0.1737], ["C", 0.8333, 0.1667, 0.1737], ["Si", 1.0, 0.5, 0.2139], ["Si", 0.1667, 0.8333, 0.2139], ["Si", 0.0, 0.0, 0.2139], ["Si", 0.1667, 0.3333, 0.2139], ["Si", 0.3333, 0.6667, 0.2139], ["Si", 0.3333, 0.1667, 0.2139], ["Si", 0.5, 0.5, 0.2139], ["Si", 0.6667, 0.8333, 0.2139], ["Si", 0.5, 1.0, 0.2139], ["Si", 0.6667, 0.3333, 0.2139], ["Si", 0.8333, 0.6667, 0.2139], ["Si", 0.8333, 0.1667, 0.2139], ["C", 0.1667, 0.6667, 0.2273], ["C", 0.3333, 0.0, 0.2273], ["C", 0.1667, 0.1667, 0.2273], ["C", 0.3333, 0.5, 0.2273], ["C", 0.5, 0.8333, 0.2273], ["C", 0.5, 0.3333, 0.2273], ["C", 0.6667, 0.6667, 0.2273], ["C", 0.8333, 0.0, 0.2273], ["C", 0.6667, 0.1667, 0.2273], ["C", 0.8333, 0.5, 0.2273], ["C", 0.0, 0.8333, 0.2273], ["C", 0.0, 0.3333, 0.2273], ["H", 0.1667, 0.6667, 0.25], ["H", 0.3333, 0.0, 0.25], ["H", 0.1667, 0.1667, 0.25], ["H", 0.3333, 0.5, 0.25], ["H", 0.5, 0.8333, 0.25], ["H", 0.5, 0.3333, 0.25], ["H", 0.6667, 0.6667, 0.25], ["H", 0.8333, 0.0, 0.25], ["H", 0.6667, 0.1667, 0.25], ["H", 0.8333, 0.5, 0.25], ["H", 0.0, 0.8333, 0.25], ["H", 0.0, 0.3333, 0.25], ["B", 0.1489, 0.5508, 0.832], ["Mg", 0.9919, 0.1313, 0.8548], ["B", 0.3339, 0.9993, 0.9571], ["O", 0.4545, 0.5214, 0.8692], ["O", 0.9955, 0.9772, 0.614], ["O", 0.129, 0.5079, 0.6708], ["O", 0.3762, 0.3645, 0.6584], ["O", 0.9109, 0.0852, 0.8157], ["O", 0.9172, 0.6315, 0.671], ["O", 0.4646, 0.9909, 0.9671], ["O", 0.7445, 0.1838, 0.9223], ["O", 0.5096, 0.5043, 0.6173], ["O", 0.5038, 0.0946, 0.888], ["B", 0.4081, 0.7676, 0.7219], ["B", 0.7014, 0.9079, 0.8712], ["B", 0.3981, 0.0875, 0.906], ["B", 0.1966, 0.8862, 0.814], ["O", 0.8424, 0.9542, 0.8725], ["O", 0.8173, 0.0254, 0.6875], ["O", 0.5956, 0.7652, 0.8694], ["Mg", 0.3299, 0.7798, 0.9337], ["O", 0.6544, 0.1231, 0.7184], ["B", 0.5477, 0.3923, 0.7319], ["Mg", 0.8274, 0.9338, 0.7852], ["B", 0.8904, 0.8355, 0.9508], ["O", 0.4811, 0.5339, 0.9637], ["O", 0.9887, 0.6948, 0.8734], ["O", 0.7835, 0.211, 0.8019], ["B", 0.1987, 0.0792, 0.7109], ["O", 0.9391, 0.4611, 0.89], ["O", 0.3316, 0.1268, 0.9655], ["O", 0.2222, 0.5961, 0.8544], ["O", 0.3003, 0.0314, 0.7068], ["O", 0.2511, 0.2236, 0.7124], ["B", 0.9059, 0.7539, 0.6742], ["B", 0.7487, 0.2234, 0.9492], ["Mg", 0.2109, 0.2161, 0.641], ["Mg", 0.1127, 0.6652, 0.6498], ["O", 0.1375, 0.8797, 0.7904], ["O", 0.1872, 0.1953, 0.868], ["O", 0.073, 0.41, 0.9232], ["B", 0.5121, 0.9706, 0.883], ["O", 0.0227, 0.4861, 0.9661], ["O", 0.663, 0.8573, 0.9655], ["O", 0.8539, 0.7059, 0.9643], ["O", 0.8496, 0.1663, 0.6187], ["B", 0.755, 0.6083, 0.8037], ["O", 0.2557, 0.4392, 0.705], ["O", 0.3836, 0.0789, 0.659], ["O", 0.853, 0.8512, 0.9246], ["O", 0.5354, 0.7709, 0.7191], ["B", 0.1748, 0.2952, 0.7091], ["Mg", 0.5827, 0.6535, 0.6914], ["O", 0.1195, 0.8322, 0.6177], ["O", 0.5166, 0.732, 0.6604], ["O", 0.0252, 0.2232, 0.7105], ["O", 0.5585, 0.1035, 0.7789], ["O", 0.7254, 0.0195, 0.7674], ["O", 0.3402, 0.1735, 0.8994], ["O", 0.1461, 0.346, 0.9657], ["O", 0.3826, 0.8661, 0.7351], ["O", 0.2725, 0.6612, 0.7091], ["Mg", 0.7179, 0.9625, 0.7264], ["O", 0.9595, 0.861, 0.6546], ["O", 0.9966, 0.7465, 0.7316], ["O", 0.1192, 0.9571, 0.8872], ["O", 0.6484, 0.0046, 0.8739], ["O", 0.6738, 0.3497, 0.6178], ["Mg", 0.856, 0.4222, 0.8086], ["Mg", 0.7974, 0.0035, 0.9395], ["Mg", 0.9489, 0.7588, 0.7722], ["Mg", 0.7666, 0.5214, 0.64], ["O", 0.428, 0.6502, 0.9235], ["O", 0.6185, 0.5218, 0.7227], ["B", 0.2158, 0.5334, 0.6934], ["Mg", 0.4111, 0.3267, 0.869], ["Mg", 0.7413, 0.2584, 0.8791], ["O", 0.1587, 0.6556, 0.9102], ["O", 0.3443, 0.6615, 0.9671], ["O", 0.2047, 0.8596, 0.9662], ["B", 0.4, 0.0803, 0.6302], ["O", 0.8232, 0.1692, 0.9668], ["O", 0.6249, 0.5408, 0.6621], ["O", 0.3778, 0.6967, 0.6178], ["O", 0.7159, 0.6233, 0.868], ["O", 0.0691, 0.5055, 0.8105], ["O", 0.6479, 0.8385, 0.6177], ["B", 0.4971, 0.4642, 0.6469], ["O", 0.058, 0.9819, 0.7106], ["O", 0.6532, 0.5074, 0.8222], ["B", 0.7387, 0.258, 0.7165], ["Mg", 0.4731, 0.0727, 0.7425], ["O", 0.0283, 0.173, 0.6614], ["B", 0.6912, 0.4826, 0.8501], ["B", 0.9433, 0.8513, 0.7236], ["O", 0.8353, 0.4844, 0.848], ["B", 0.4273, 0.6137, 0.9504], ["O", 0.8194, 0.3921, 0.7151], ["B", 0.0822, 0.4139, 0.952], ["B", 0.0589, 0.5159, 0.9085], ["B", 0.3024, 0.9769, 0.6786], ["B", 0.51, 0.7503, 0.6333], ["O", 0.3317, 0.1463, 0.6159], ["Mg", 0.8259, 0.5752, 0.7121], ["O", 0.8815, 0.2368, 0.8484], ["O", 0.874, 0.8756, 0.7466], ["O", 0.3972, 0.8412, 0.8876], ["B", 0.9264, 0.5541, 0.8705], ["O", 0.859, 0.7039, 0.615], ["O", 0.4924, 0.2669, 0.7411], ["Mg", 0.8366, 0.0015, 0.643], ["O", 0.471, 0.0198, 0.617], ["Mg", 0.9022, 0.8109, 0.8859], ["Mg", 0.1895, 0.7934, 0.7175], ["Mg", 0.3762, 0.6444, 0.8831], ["B", 0.5928, 0.631, 0.8683], ["B", 0.6802, 0.1034, 0.7813], ["O", 0.968, 0.9704, 0.9657], ["O", 0.8304, 0.5609, 0.7867], ["Mg", 0.1943, 0.8106, 0.8774], ["B", 0.9863, 0.8427, 0.6253], ["O", 0.2515, 0.8913, 0.8378], ["O", 0.3423, 0.9847, 0.9264], ["B", 0.9553, 0.1349, 0.6872], ["O", 0.2207, 0.8351, 0.6753], ["O", 0.0057, 0.5076, 0.6194], ["O", 0.7955, 0.751, 0.8011], ["O", 0.1658, 0.331, 0.6156], ["O", 0.8362, 0.7656, 0.6984], ["Mg", 0.0248, 0.346, 0.64], ["B", 0.2005, 0.0991, 0.885], ["O", 0.6017, 0.3532, 0.8643], ["O", 0.6953, 0.3042, 0.9628], ["B", 0.8586, 0.1758, 0.8218]]}, "structure_after_r2scan": {"lattice_angstrom": [[9.228, 5.328, 0.0], [-9.228, 5.328, 0.0], [0.0, 0.0, 47.084]], "sites_fractional": [["Si", 0.9992, 0.4998, 0.5838], ["Si", 0.16, 0.833, 0.5818], ["Si", 0.998, 0.9967, 0.5792], ["Si", 0.1681, 0.3349, 0.5823], ["Si", 0.3404, 0.6711, 0.5829], ["Si", 0.3333, 0.1656, 0.5804], ["Si", 0.5019, 0.4977, 0.5824], ["Si", 0.6624, 0.8337, 0.5817], ["Si", 0.4958, 0.0045, 0.5818], ["Si", 0.6679, 0.3336, 0.5833], ["Si", 0.8363, 0.6713, 0.5798], ["Si", 0.8344, 0.1655, 0.584], ["C", 0.1687, 0.6677, 0.571], ["C", 0.3285, 0.9978, 0.568], ["C", 0.1666, 0.1669, 0.5687], ["C", 0.3361, 0.5023, 0.5694], ["C", 0.4997, 0.8384, 0.5687], ["C", 0.5, 0.3318, 0.5686], ["C", 0.6658, 0.6677, 0.569], ["C", 0.8311, 0.999, 0.5688], ["C", 0.6674, 0.1664, 0.5698], ["C", 0.8345, 0.5017, 0.569], ["C", 0.0003, 0.8338, 0.5659], ["C", 0.9996, 0.3341, 0.5696], ["Si", 0.167, 0.6666, 0.5294], ["Si", 0.3321, 0.9991, 0.5282], ["Si", 0.1669, 0.1669, 0.5284], ["Si", 0.3338, 0.5005, 0.529], ["Si", 0.5, 0.8345, 0.5286], ["Si", 0.5002, 0.3331, 0.5287], ["Si", 0.6663, 0.6667, 0.5286], ["Si", 0.8322, 0.9997, 0.5286], ["Si", 0.6671, 0.1666, 0.5293], ["Si", 0.8336, 0.4998, 0.5289], ["Si", 0.0003, 0.8332, 0.5272], ["Si", 0.9994, 0.3336, 0.5293], ["C", 0.1667, 0.5, 0.5153], ["C", 0.3333, 0.8333, 0.5153], ["C", 0.1667, 1.0, 0.5153], ["C", 0.3333, 0.3333, 0.5153], ["C", 0.5, 0.6667, 0.5153], ["C", 0.5, 0.1667, 0.5153], ["C", 0.6667, 0.5, 0.5153], ["C", 0.8333, 0.8333, 0.5153], ["C", 0.6667, 1.0, 0.5153], ["C", 0.8333, 0.3333, 0.5153], ["C", 0.0, 0.6667, 0.5153], ["C", 0.0, 0.1667, 0.5153], ["Si", 0.1667, 0.5, 0.4751], ["Si", 0.3333, 0.8333, 0.4751], ["Si", 0.1667, 1.0, 0.4751], ["Si", 0.3333, 0.3333, 0.4751], ["Si", 0.5, 0.6667, 0.4751], ["Si", 0.5, 0.1667, 0.4751], ["Si", 0.6667, 0.5, 0.4751], ["Si", 0.8333, 0.8333, 0.4751], ["Si", 0.6667, 1.0, 0.4751], ["Si", 0.8333, 0.3333, 0.4751], ["Si", 0.0, 0.6667, 0.4751], ["Si", 0.0, 0.1667, 0.4751], ["C", 0.1667, 0.6667, 0.4617], ["C", 0.3333, 0.0, 0.4617], ["C", 0.1667, 0.1667, 0.4617], ["C", 0.3333, 0.5, 0.4617], ["C", 0.5, 0.8333, 0.4617], ["C", 0.5, 0.3333, 0.4617], ["C", 0.6667, 0.6667, 0.4617], ["C", 0.8333, 0.0, 0.4617], ["C", 0.6667, 0.1667, 0.4617], ["C", 0.8333, 0.5, 0.4617], ["C", 0.0, 0.8333, 0.4617], ["C", 0.0, 0.3333, 0.4617], ["Si", 0.1667, 0.6667, 0.4216], ["Si", 0.3333, 0.0, 0.4216], ["Si", 0.1667, 0.1667, 0.4216], ["Si", 0.3333, 0.5, 0.4216], ["Si", 0.5, 0.8333, 0.4216], ["Si", 0.5, 0.3333, 0.4216], ["Si", 0.6667, 0.6667, 0.4216], ["Si", 0.8333, 0.0, 0.4216], ["Si", 0.6667, 0.1667, 0.4216], ["Si", 0.8333, 0.5, 0.4216], ["Si", 0.0, 0.8333, 0.4216], ["Si", 0.0, 0.3333, 0.4216], ["C", 1.0, 0.5, 0.4083], ["C", 0.1667, 0.8333, 0.4083], ["C", 0.0, 0.0, 0.4083], ["C", 0.1667, 0.3333, 0.4083], ["C", 0.3333, 0.6667, 0.4083], ["C", 0.3333, 0.1667, 0.4083], ["C", 0.5, 0.5, 0.4083], ["C", 0.6667, 0.8333, 0.4083], ["C", 0.5, 1.0, 0.4083], ["C", 0.6667, 0.3333, 0.4083], ["C", 0.8333, 0.6667, 0.4083], ["C", 0.8333, 0.1667, 0.4083], ["Si", 1.0, 0.5, 0.3681], ["Si", 0.1667, 0.8333, 0.3681], ["Si", 0.0, 0.0, 0.3681], ["Si", 0.1667, 0.3333, 0.3681], ["Si", 0.3333, 0.6667, 0.3681], ["Si", 0.3333, 0.1667, 0.3681], ["Si", 0.5, 0.5, 0.3681], ["Si", 0.6667, 0.8333, 0.3681], ["Si", 0.5, 1.0, 0.3681], ["Si", 0.6667, 0.3333, 0.3681], ["Si", 0.8333, 0.6667, 0.3681], ["Si", 0.8333, 0.1667, 0.3681], ["C", 0.1667, 0.6667, 0.3547], ["C", 0.3333, 0.0, 0.3547], ["C", 0.1667, 0.1667, 0.3547], ["C", 0.3333, 0.5, 0.3547], ["C", 0.5, 0.8333, 0.3547], ["C", 0.5, 0.3333, 0.3547], ["C", 0.6667, 0.6667, 0.3547], ["C", 0.8333, 0.0, 0.3547], ["C", 0.6667, 0.1667, 0.3547], ["C", 0.8333, 0.5, 0.3547], ["C", 0.0, 0.8333, 0.3547], ["C", 0.0, 0.3333, 0.3547], ["H", 0.1667, 0.6667, 0.332], ["H", 0.3333, 0.0, 0.332], ["H", 0.1667, 0.1667, 0.332], ["H", 0.3333, 0.5, 0.332], ["H", 0.5, 0.8333, 0.332], ["H", 0.5, 0.3333, 0.332], ["H", 0.6667, 0.6667, 0.332], ["H", 0.8333, 0.0, 0.332], ["H", 0.6667, 0.1667, 0.332], ["H", 0.8333, 0.5, 0.332], ["H", 0.0, 0.8333, 0.332], ["H", 0.0, 0.3333, 0.332], ["Si", 0.0038, 0.4976, 0.0005], ["Si", 0.1725, 0.8355, 0.0008], ["Si", 0.9958, 0.9944, 0.0002], ["Si", 0.1627, 0.3326, 0.0008], ["Si", 0.3351, 0.6653, 0.0021], ["Si", 0.333, 0.1598, 0.9989], ["Si", 0.4975, 0.5046, 0.9983], ["Si", 0.6648, 0.8362, 0.999], ["Si", 0.4947, 0.9964, 0.0016], ["Si", 0.6708, 0.3277, 0.9979], ["Si", 0.8368, 0.6714, 0.9989], ["Si", 0.8303, 0.1646, 0.0023], ["C", 0.1673, 0.6659, 0.0133], ["C", 0.3328, 0.0, 0.0157], ["C", 0.166, 0.1649, 0.0113], ["C", 0.3312, 0.4967, 0.0141], ["C", 0.4993, 0.8324, 0.0142], ["C", 0.502, 0.3345, 0.0094], ["C", 0.6672, 0.6675, 0.0121], ["C", 0.8334, 0.9997, 0.0138], ["C", 0.6639, 0.1636, 0.0142], ["C", 0.8348, 0.5005, 0.0109], ["C", 0.003, 0.8329, 0.0135], ["C", 0.9974, 0.3307, 0.0147], ["Si", 0.1668, 0.6668, 0.0536], ["Si", 0.333, 1.0, 0.0543], ["Si", 0.1665, 0.166, 0.0528], ["Si", 0.3331, 0.4993, 0.0537], ["Si", 0.5002, 0.8333, 0.0538], ["Si", 0.5007, 0.3337, 0.0521], ["Si", 0.6666, 0.6668, 0.0527], ["Si", 0.8331, 0.9997, 0.0536], ["Si", 0.6657, 0.166, 0.0538], ["Si", 0.8333, 0.5001, 0.0526], ["Si", 0.0007, 0.8334, 0.0534], ["Si", 0.9995, 0.3328, 0.0541], ["C", 0.1667, 0.5, 0.0667], ["C", 0.3333, 0.8333, 0.0667], ["C", 0.1667, 1.0, 0.0667], ["C", 0.3333, 0.3333, 0.0667], ["C", 0.5, 0.6667, 0.0667], ["C", 0.5, 0.1667, 0.0667], ["C", 0.6667, 0.5, 0.0667], ["C", 0.8333, 0.8333, 0.0667], ["C", 0.6667, 1.0, 0.0667], ["C", 0.8333, 0.3333, 0.0667], ["C", 0.0, 0.6667, 0.0667], ["C", 0.0, 0.1667, 0.0667], ["Si", 0.1667, 0.5, 0.107], ["Si", 0.3333, 0.8333, 0.107], ["Si", 0.1667, 1.0, 0.107], ["Si", 0.3333, 0.3333, 0.107], ["Si", 0.5, 0.6667, 0.107], ["Si", 0.5, 0.1667, 0.107], ["Si", 0.6667, 0.5, 0.107], ["Si", 0.8333, 0.8333, 0.107], ["Si", 0.6667, 1.0, 0.107], ["Si", 0.8333, 0.3333, 0.107], ["Si", 0.0, 0.6667, 0.107], ["Si", 0.0, 0.1667, 0.107], ["C", 0.1667, 0.6667, 0.1203], ["C", 0.3333, 0.0, 0.1203], ["C", 0.1667, 0.1667, 0.1203], ["C", 0.3333, 0.5, 0.1203], ["C", 0.5, 0.8333, 0.1203], ["C", 0.5, 0.3333, 0.1203], ["C", 0.6667, 0.6667, 0.1203], ["C", 0.8333, 0.0, 0.1203], ["C", 0.6667, 0.1667, 0.1203], ["C", 0.8333, 0.5, 0.1203], ["C", 0.0, 0.8333, 0.1203], ["C", 0.0, 0.3333, 0.1203], ["Si", 0.1667, 0.6667, 0.1604], ["Si", 0.3333, 0.0, 0.1604], ["Si", 0.1667, 0.1667, 0.1604], ["Si", 0.3333, 0.5, 0.1604], ["Si", 0.5, 0.8333, 0.1604], ["Si", 0.5, 0.3333, 0.1604], ["Si", 0.6667, 0.6667, 0.1604], ["Si", 0.8333, 0.0, 0.1604], ["Si", 0.6667, 0.1667, 0.1604], ["Si", 0.8333, 0.5, 0.1604], ["Si", 0.0, 0.8333, 0.1604], ["Si", 0.0, 0.3333, 0.1604], ["C", 1.0, 0.5, 0.1737], ["C", 0.1667, 0.8333, 0.1737], ["C", 0.0, 0.0, 0.1737], ["C", 0.1667, 0.3333, 0.1737], ["C", 0.3333, 0.6667, 0.1737], ["C", 0.3333, 0.1667, 0.1737], ["C", 0.5, 0.5, 0.1737], ["C", 0.6667, 0.8333, 0.1737], ["C", 0.5, 1.0, 0.1737], ["C", 0.6667, 0.3333, 0.1737], ["C", 0.8333, 0.6667, 0.1737], ["C", 0.8333, 0.1667, 0.1737], ["Si", 1.0, 0.5, 0.2139], ["Si", 0.1667, 0.8333, 0.2139], ["Si", 0.0, 0.0, 0.2139], ["Si", 0.1667, 0.3333, 0.2139], ["Si", 0.3333, 0.6667, 0.2139], ["Si", 0.3333, 0.1667, 0.2139], ["Si", 0.5, 0.5, 0.2139], ["Si", 0.6667, 0.8333, 0.2139], ["Si", 0.5, 1.0, 0.2139], ["Si", 0.6667, 0.3333, 0.2139], ["Si", 0.8333, 0.6667, 0.2139], ["Si", 0.8333, 0.1667, 0.2139], ["C", 0.1667, 0.6667, 0.2273], ["C", 0.3333, 0.0, 0.2273], ["C", 0.1667, 0.1667, 0.2273], ["C", 0.3333, 0.5, 0.2273], ["C", 0.5, 0.8333, 0.2273], ["C", 0.5, 0.3333, 0.2273], ["C", 0.6667, 0.6667, 0.2273], ["C", 0.8333, 0.0, 0.2273], ["C", 0.6667, 0.1667, 0.2273], ["C", 0.8333, 0.5, 0.2273], ["C", 0.0, 0.8333, 0.2273], ["C", 0.0, 0.3333, 0.2273], ["H", 0.1667, 0.6667, 0.25], ["H", 0.3333, 0.0, 0.25], ["H", 0.1667, 0.1667, 0.25], ["H", 0.3333, 0.5, 0.25], ["H", 0.5, 0.8333, 0.25], ["H", 0.5, 0.3333, 0.25], ["H", 0.6667, 0.6667, 0.25], ["H", 0.8333, 0.0, 0.25], ["H", 0.6667, 0.1667, 0.25], ["H", 0.8333, 0.5, 0.25], ["H", 0.0, 0.8333, 0.25], ["H", 0.0, 0.3333, 0.25], ["B", 0.1574, 0.5444, 0.8315], ["Mg", 0.9961, 0.1066, 0.8482], ["B", 0.3355, 0.9944, 0.9572], ["O", 0.4574, 0.5107, 0.8683], ["O", 0.9873, 0.9653, 0.6137], ["O", 0.1209, 0.4825, 0.6696], ["O", 0.4049, 0.3976, 0.6615], ["O", 0.9088, 0.0372, 0.8095], ["O", 0.9399, 0.6263, 0.6686], ["O", 0.4677, 0.992, 0.9673], ["O", 0.7341, 0.1851, 0.9232], ["O", 0.5115, 0.4953, 0.6164], ["O", 0.5015, 0.0788, 0.8873], ["B", 0.3886, 0.7265, 0.7217], ["B", 0.7076, 0.8979, 0.8706], ["B", 0.3941, 0.0716, 0.9051], ["B", 0.1811, 0.8419, 0.8112], ["O", 0.8488, 0.9434, 0.87], ["O", 0.8104, 0.0026, 0.6838], ["O", 0.6012, 0.7543, 0.8697], ["Mg", 0.3213, 0.7674, 0.9333], ["O", 0.6303, 0.0813, 0.7131], ["B", 0.5385, 0.3571, 0.7309], ["Mg", 0.8113, 0.879, 0.781], ["B", 0.8931, 0.8296, 0.9504], ["O", 0.4801, 0.529, 0.9639], ["O", 0.9858, 0.6734, 0.8705], ["O", 0.8096, 0.1847, 0.7911], ["B", 0.2029, 0.0483, 0.7117], ["O", 0.9332, 0.4435, 0.89], ["O", 0.3295, 0.1212, 0.9651], ["O", 0.2216, 0.5782, 0.8552], ["O", 0.3147, 0.0148, 0.7066], ["O", 0.2428, 0.1913, 0.7108], ["B", 0.919, 0.7427, 0.673], ["B", 0.7432, 0.2211, 0.9503], ["Mg", 0.2359, 0.2419, 0.6445], ["Mg", 0.1316, 0.6571, 0.6484], ["O", 0.1162, 0.8289, 0.7881], ["O", 0.1887, 0.1722, 0.8638], ["O", 0.069, 0.3992, 0.9237], ["B", 0.5152, 0.9572, 0.8823], ["O", 0.0233, 0.4831, 0.966], ["O", 0.6624, 0.8503, 0.9652], ["O", 0.8555, 0.7014, 0.9642], ["O", 0.849, 0.1575, 0.6184], ["B", 0.7339, 0.5551, 0.8038], ["O", 0.2323, 0.4002, 0.7047], ["O", 0.3802, 0.0723, 0.6587], ["O", 0.86, 0.8452, 0.9237], ["O", 0.5112, 0.7218, 0.7172], ["B", 0.1587, 0.2559, 0.7095], ["Mg", 0.5289, 0.5839, 0.6889], ["O", 0.1263, 0.8325, 0.617], ["O", 0.5129, 0.7092, 0.6593], ["O", 0.0103, 0.1767, 0.7118], ["O", 0.5673, 0.0686, 0.7761], ["O", 0.7211, 0.9745, 0.7609], ["O", 0.3356, 0.1562, 0.8978], ["O", 0.1453, 0.3413, 0.966], ["O", 0.3715, 0.83, 0.7349], ["O", 0.2494, 0.6217, 0.7099], ["Mg", 0.6925, 0.9192, 0.7203], ["O", 0.9708, 0.8546, 0.6545], ["O", 0.9783, 0.6832, 0.7301], ["O", 0.1234, 0.9365, 0.884], ["O", 0.6546, 0.9942, 0.8745], ["O", 0.6722, 0.3387, 0.617], ["Mg", 0.8692, 0.3796, 0.8104], ["Mg", 0.8046, 0.9979, 0.9411], ["Mg", 0.9258, 0.6931, 0.7711], ["Mg", 0.8006, 0.5103, 0.6371], ["O", 0.4232, 0.6388, 0.9234], ["O", 0.6025, 0.4808, 0.7189], ["B", 0.1956, 0.4976, 0.6934], ["Mg", 0.406, 0.3136, 0.8678], ["Mg", 0.7141, 0.2603, 0.886], ["O", 0.1527, 0.6428, 0.9094], ["O", 0.3442, 0.6583, 0.967], ["O", 0.2068, 0.8543, 0.9663], ["B", 0.3983, 0.0774, 0.6299], ["O", 0.8199, 0.1655, 0.9667], ["O", 0.656, 0.5345, 0.6588], ["O", 0.3728, 0.6917, 0.6178], ["O", 0.7191, 0.6111, 0.8664], ["O", 0.0853, 0.5142, 0.809], ["O", 0.6435, 0.8307, 0.6173], ["B", 0.525, 0.4706, 0.6453], ["O", 0.072, 0.9367, 0.7151], ["O", 0.6312, 0.4649, 0.8239], ["B", 0.708, 0.2123, 0.706], ["Mg", 0.4662, 0.0391, 0.7418], ["O", 0.0326, 0.1639, 0.6616], ["B", 0.685, 0.4607, 0.8511], ["B", 0.9377, 0.7998, 0.724], ["O", 0.8245, 0.453, 0.8481], ["B", 0.4255, 0.6074, 0.9505], ["O", 0.7826, 0.3436, 0.6996], ["B", 0.0803, 0.4078, 0.9524], ["B", 0.0542, 0.5023, 0.9084], ["B", 0.3156, 0.9641, 0.6783], ["B", 0.5065, 0.7391, 0.6329], ["O", 0.3352, 0.1509, 0.6164], ["Mg", 0.8077, 0.5372, 0.7045], ["O", 0.9209, 0.2341, 0.8353], ["O", 0.8676, 0.8183, 0.7466], ["O", 0.3985, 0.8278, 0.8862], ["B", 0.9212, 0.532, 0.8692], ["O", 0.8658, 0.6974, 0.6145], ["O", 0.4885, 0.2372, 0.7426], ["Mg", 0.8403, 0.9872, 0.641], ["O", 0.468, 0.0159, 0.6166], ["Mg", 0.9056, 0.7968, 0.8845], ["Mg", 0.1794, 0.7643, 0.7162], ["Mg", 0.3814, 0.6329, 0.8828], ["B", 0.5964, 0.6192, 0.8675], ["B", 0.6901, 0.0691, 0.7749], ["O", 0.9652, 0.9663, 0.9653], ["O", 0.811, 0.5019, 0.7892], ["Mg", 0.1925, 0.7861, 0.8744], ["B", 0.9913, 0.8372, 0.6249], ["O", 0.2444, 0.856, 0.8345], ["O", 0.3429, 0.974, 0.9263], ["B", 0.9488, 0.111, 0.6861], ["O", 0.2428, 0.8222, 0.6745], ["O", 0.9979, 0.4994, 0.6191], ["O", 0.77, 0.6946, 0.7985], ["O", 0.1701, 0.3298, 0.6164], ["O", 0.846, 0.7443, 0.6973], ["Mg", 0.0153, 0.3293, 0.6391], ["B", 0.2015, 0.079, 0.8818], ["O", 0.5993, 0.3444, 0.8693], ["O", 0.6937, 0.3044, 0.9637], ["B", 0.8804, 0.1482, 0.8115]]}, "definitions": "The barrier for holes is the channel's valence edge less the insulator's, and that for electrons is the insulator's conduction edge less the channel's. By our own rule, the glass's valence edge passes over one filled level for every 20 anions, which in oxides usually puts it 0.2 to 0.7 eV under the highest, and with nitrogen can put it further. Its conduction edge passes over up to as many empty levels that are spread over fewer than ten atoms.", "run_times": ["r²SCAN and HSE06 on the channel's crystal (8 atoms): 8 s on 16 vCPUs (Intel Xeon).", "melt, quench and vibrations of the glass with PET-MAD, 6 runs (131 atoms): 1,390 to 1,945 s each on 4 vCPUs (Intel Xeon).", "r²SCAN relaxation of the glass in the DFT code, 6 runs (131 atoms): 235 to 825 s each on 16 vCPUs (AMD EPYC).", "levels of the glass in the DFT code, once with HSE06 and twice with dielectric-dependent PBE0, 6 runs (131 atoms): 247 to 643 s each on 16 vCPUs (AMD EPYC, Intel Xeon).", "melt and quench of the insulator on the channel with PET-MAD, 10 runs (302 atoms): 1,370 to 2,985 s each on 16 vCPUs (AMD EPYC, Intel Xeon).", "r²SCAN relaxation of the stack in the DFT code, 10 runs (398 atoms): 210 to 527 s each on 16 vCPUs (AMD EPYC, Intel Xeon)."]}